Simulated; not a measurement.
{"formula": "CoGa3", "space_group": "P4_2/mnm", "property": "relaxed structure and formation energy", "method": {"name": "r²SCAN", "program": "dft", "known_error": "On alloys and other crystals with few anions or none in our tests, it missed measured formation enthalpies by 0.05 eV per atom and volumes by 1.5% on average."}, "notes": ["A learned potential took the relaxation's first steps, and DFT finished it. No distortion of lower symmetry was looked for, except any that an order of spins or orbitals brings, so the crystal may be unstable against one.", "The hull is built from a list of measured and predicted phases of these elements, in the same method. Most of those were relaxed by a learned potential and then loosely by DFT, which in a few left the potential's cell as it was.", "In our tests the cohesive energies of 22 transition metals missed by 0.4 eV per atom on average, and a compound carries its elements' errors in proportion.", "The states at the Fermi level are averaged over about 0.1 eV.", "A label such as Ga1 counts that element's sites, in the structure's order.", "The formation energy is relative to ferromagnetic fcc Co (lower in r²SCAN than its usual form) and α-Ga.", "r²SCAN puts the magnetic metals Cr, Fe and Co too low in energy beside many of their compounds, so one that has been made can seem unstable, most of all where that element is among its competing phases. In our tests, the formation energies of CoSb, Co₂P, Zr₂Co, HfCo₂, FeGe, FeSi and Cr₃Si lay about 0.1 to 0.2 eV per atom above measured ones, but those of Pt's alloys with Cr or Fe (CrPt₃, FePt, FePt₃ and Fe₃Pt) lay about as far below."], "values": {"formation_energy_eV_per_atom": -0.187, "energy_above_hull_meV_per_atom": 0, "cohesive_energy_eV_per_atom": 3.5, "band_gap_eV": 0.0, "states_at_fermi_level_per_eV_per_atom": 0.2, "unenhanced_sommerfeld_coefficient_mJ_per_K2_per_mol_of_atoms": 0.47, "density_g_per_cm3": 7.28, "volume_Å3_per_atom": 15.28, "magnetic_order": "none", "dimensions_of_bonding": 3, "is_polar": false, "nearest_neighbours_Å": {"Co–Ga": 2.33}, "neighbours": {"Co": "8 Ga (2 at 2.33, 2 at 2.35 and 4 at 2.46 Å) and 1 Co at 2.73 Å", "Ga1": "2 Co at 2.33 Å (180° apart) and 8 Ga (4 at 2.81 and 4 at 2.87 Å)", "Ga2": "3 Co (1 at 2.35 and 2 at 2.46 Å) and 5 Ga (1 at 2.66, 2 at 2.81 and 2 at 2.87 Å)"}, "lowest_mixture_of_other_formulas": [{"formula": "CoGa2", "space_group": "P4/mmm", "share_of_atoms": 0.525, "formation_energy_eV_per_atom": -0.204, "structure_is_by_analogy": true}, {"formula": "Co3Ga16", "space_group": "Ccce", "share_of_atoms": 0.475, "formation_energy_eV_per_atom": -0.103, "structure_is_by_analogy": true}], "energy_above_that_mixture_meV_per_atom": -31}, "measured": ["Measured at an unlisted temperature: a = 6.230 Å and c = 6.431 Å (Journal of Solid State Chemistry 164, 100, 2002; COD 1536084). The relaxed volume is 2.0% smaller. In the measured cell, the relaxed fractional coordinates put every atom within 0.02 Å of its measured place.", "The measured enthalpy of formation is −0.305 ± 0.023 eV per atom, by high-temperature direct synthesis calorimetry, taken here to be of the form with space group P4_2/mnm (Meschel and Kleppa, Journal of Alloys and Compounds, 1999).", "Measurements find no magnetic order, down to 3 K, by ⁶⁹Ga nuclear quadrupole resonance, on a powder (Gippius et al., arXiv:1311.1501, 2013).", "A measured enthalpy of formation is usually for about 298 K, and from the elements in their standard states. It includes zero-point motion and the heat that the compound and its elements take up from 0 K, which a calculated formation energy leaves out.", "Measured: Sommerfeld coefficient 0.625 mJ/(K²·mol of atoms) (tetragonal).", "Measured: band gap 0 eV (tetragonal, a metal, no gap).", "Measured: formation enthalpy -118 kJ/mol, or -0.305 eV per atom (give or take 0.023, by high-temperature direct synthesis calorimetry).", "Measured: formation enthalpy -117.6 kJ/mol, or -0.3047 eV/atom (powder, 298 K, direct synthesis calorimetry).", "Measured: formation enthalpy -117.6 kJ/mol (powder, 298 K, direct synthesis calorimetry).", "Measured: volume 15.60 Å³/atom (diffraction).", "Measured: volume 15.33 Å³/atom (diffraction)."], "structure": {"cell": {"a": 6.179, "c": 6.404}, "sites": [["Co", "4f", 0.156, 0.156, 0], ["Ga", "4c", 0, 0.5, 0], ["Ga", "8j", 0.348, 0.348, 0.2577]], "relaxed_in": "r²SCAN", "before_relaxation": {"source": "a measured one from the Crystallography Open Database", "space_group": "P4_2/mnm", "cell": {"a": 6.23, "c": 6.431}, "sites": [["Co", "4f", 0.1538, 0.1538, 0], ["Ga", "4c", 0, 0.5, 0], ["Ga", "8j", 0.348, 0.348, 0.2546]]}}, "notes_on_the_results": {"notes": ["Learned potentials relaxed some other structures of this formula and put them higher, and DFT didn't calculate them. The nearest is in space group Cmcm, and is estimated to lie about 70 meV per atom higher.", "The relaxed crystal is itself among the listed phases, one from the Materials Project, and the Materials Project or the COD lists a sample in its space group.", "No lower state came from starting with parallel or opposed spins.", "It has no gap, as the valence and conduction bands overlap, by at least 0.66 eV."]}, "run_times": {"relaxation_and_ground_state": ["r²SCAN single point, 6 runs (16 atoms): from 28 s (128 k-points, light settings) to 5.3 min (36 k-points, spin-polarised) on 4 vCPUs, summing to 13 min.", "r²SCAN single point, 5 runs (spin-polarised, light settings): from 44 s (16 atoms, 128 k-points) to 1.8 min (32 atoms, 64 k-points) on 16 vCPUs, summing to 6.7 min.", "r²SCAN relaxation (16 atoms, 150 k-points, 7 steps): 1.7 min on 16 vCPUs (Intel Xeon).", "r²SCAN single point with band energies, 2 runs (16 atoms, 192 k-points): 27 s (bands at 108 k-points) and 66 s (bands at 295 k-points) on 16 vCPUs.", "r²SCAN single point with band energies, 2 runs (16 atoms, 192 k-points): 29 s (bands at 12 k-points) and 37 s (bands at 29 k-points) on 4 vCPUs (Intel Xeon).", "Together these used 3.6 vCPU-hours."]}}